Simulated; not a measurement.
{"formula": "ScMo2Al", "space_group": "P4mm", "property": "orbital make-up of the electronic states", "method": {"name": "r²SCAN, with Löwdin's projections of the states", "program": "our DFT code", "known_error": "In our tests on 61 crystals, our DFT code and VASP agreed within 0.05 eV on a centre and 1 point on a share nine times in ten, but another choice of orbitals often changes a share by 10 to 60% of itself, and typically moves a centre by 0.1 eV, or by 0.3 for an early metal's d and 0.7 for a metal's p."}, "notes": ["Our DFT code projects the states on free atoms' orbitals, made orthogonal by Löwdin's method, and our own script averages over energy, so counts and shares are approximate.", "A shell's centre is the mean energy of the middle 80% of its filled states, over all its element's atoms, and its marks are the means around their 10% and 90% points. Its count includes its share of the bonds, so a formally empty shell has one too.", "Energies are from the Fermi level, and states are counted down to −17 eV. A shell may have gaps between its marks, so its centre is a mean and needn't be a level. Weight in a distant band can pull a mark far out, and the centre too.", "Densities of states are of both spins, and are converged to about 5%, except beside narrow peaks and in dips. Those at the Fermi level are averaged over about 0.1 eV, so beside a steep edge they take in its tail.", "The rest of the states lies in shells that aren't named, such as most elements' outer s, or in no orbital, as between the atoms. Most metals' empty p shells aren't projected on, so their neighbours' counts and shares take in part of that weight.", "The d shell of Sc is wide enough to take in part of the neighbours' states, so its weight in the filled states and at the Fermi level can be too high."], "structure": {"cell": {"a": 3.233, "c": 6.499}, "sites": [["Sc", "1a", 0, 0, 0], ["Mo", "1a", 0, 0, 0.4788], ["Mo", "1b", 0.5, 0.5, 0.2654], ["Al", "1b", 0.5, 0.5, 0.7106]], "relaxed_in": "r²SCAN", "starting_structure": "a calculated one from the Alexandria database"}, "values": {"filled_shells": {"Sc 3d": {"electrons_per_atom": 1.9, "centre_eV": -1.72, "lower_mark_eV": -3.9, "upper_mark_eV": -0.5}, "Mo 4d": {"electrons_per_atom": 5.3, "centre_eV": -2.24, "lower_mark_eV": -4.1, "upper_mark_eV": -0.7}, "Al 3p": {"electrons_per_atom": 2.3, "centre_eV": -2.78, "lower_mark_eV": -5.7, "upper_mark_eV": -0.7}}, "states_at_the_fermi_level_per_eV_per_atom": 0.35, "mean_states_per_eV_per_atom_in_ranges_from_the_fermi_level": {"−1.5 to 0 eV": 0.84, "−0.3 to 0 eV": 0.32, "0 to 0.3 eV": 0.42, "0 to 1.5 eV": 0.63}, "shares_at_the_fermi_level_percent": {"Mo 4d": 56, "Sc 3d": 19, "Al 3p": 9, "the rest": 16}, "states_at_the_fermi_level_per_eV_per_atom_of_its_element": {"Sc 3d": 0.27, "Mo 4d": 0.39, "Al 3p": 0.13}}, "ground_state": {"method": "r²SCAN", "program": "our DFT code", "energy_above_hull_meV_per_atom": 56, "magnetic_order": "none"}, "notes_on_the_results": {"notes": ["Within 1.5 eV of the Fermi level the density of states, per eV and atom and averaged over about 0.1 eV, is highest (1.26) at −1.05 eV. It stays above half of that from −2.53 to −0.43 eV, which reaches beyond those 1.5 eV. Within 1.5 eV of the Fermi level it is lowest (0.31) at −0.20 eV."]}, "run_times": {"this_property": ["Our DFT code, r²SCAN single point with density of states (4 atoms, 726 k-points, 4,000-point k-mesh for the density of states): 19 s on 4 vCPUs (AMD EPYC)."]}}